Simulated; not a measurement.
{"formula": "Hf2Pt9In", "space_group": "P4/mmm", "property": "Bader charges", "method": {"name": "r²SCAN, with Bader's analysis of the density", "program": "our DFT code", "known_error": "In our tests on over 100 crystals, our DFT code's and VASP's mean charges of an element differed by 0.01 e in the median, and by about 0.3 e at most, in perchlorates, where our DFT code's match a calculation with all the electrons."}, "notes": ["Sites are numbered by element in the order of the structure's list, and are given only where an element's atoms differ by 0.05 e or more.", "A Bader charge is not an oxidation state: in a salt it's usually smaller, and in an alloy it also counts how the atoms share the space.", "Our own script averages the atoms' charges, and gives any maximum of the density on a bond between two like atoms of a non-metal or metalloid to those atoms.", "Electrons between the atoms, as in an electride, count as an atom's unless the density has a maximum there.", "The values leave out spin–orbit coupling."], "structure": {"cell": {"a": 4.009, "c": 12.026}, "sites": [["Hf", "2g", 0, 0, 0.3317], ["Pt", "1c", 0.5, 0.5, 0], ["Pt", "2e", 0, 0.5, 0.5], ["Pt", "2h", 0.5, 0.5, 0.3349], ["Pt", "4i", 0, 0.5, 0.1712], ["In", "1a", 0, 0, 0]], "relaxed_in": "r²SCAN", "starting_structure": "a calculated one from the Alexandria database"}, "values": {"mean_charges_e": {"Hf": 2.0, "Pt": -0.57, "In": 1.1}, "charges_of_unlike_sites_e": {"Pt1": -0.45, "Pt2": -0.65, "Pt3": -0.62, "Pt4": -0.53}, "mean_basin_volumes_Å3": {"Hf": 11.3, "Pt": 17.5, "In": 13.1}}, "ground_state": {"method": "r²SCAN", "program": "our DFT code", "energy_above_hull_meV_per_atom": 0, "magnetic_order": "none"}, "run_times": {"this_property": ["Our DFT code, r²SCAN single point with Bader charges (12 atoms, 432 k-points): 31 s on 4 vCPUs (AMD EPYC)."]}}